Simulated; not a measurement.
{"formula": "SrCoAsO6", "space_group": "P312", "property": "orbital make-up of the electronic states", "method": {"name": "r²SCAN+U (U = 2.3 eV on Co), with Löwdin's projections of the states", "program": "our DFT code", "known_error": "In our tests on eleven compounds of Cr to Ni, VASP's U, which acts on other orbitals than our DFT code's, gave the d states 1 to 9 points more of the valence edge, in one made the lowest empty state another band's, and moved the d states' centre up by up to 0.4 eV and the anion's p down by up to 0.6 in the five where those were compared, while another choice of orbitals often changes a share by 10 to 60% of itself."}, "notes": ["Our DFT code projects the states on free atoms' orbitals, made orthogonal by Löwdin's method, and our own script averages over energy, so counts and shares are approximate.", "A shell's centre is the mean energy of the middle 80% of its filled states, over all its element's atoms, and its marks are the means around their 10% and 90% points. Its count includes its share of the bonds, so a formally empty shell has one too.", "What a shell has below the lowest energy that is counted, as in the 2s bands of N, O and F, is left out, so its count can be short.", "Energies are from the valence-band top, and states are counted down to −12 eV, or −17 for As 4s. A shell may have gaps between its marks, so its centre is a mean and needn't be a level. Weight in a distant band can pull a mark far out, and the centre too.", "The U lowers the filled states of the shell that it acts on and raises the empty ones, so these figures depend on its size.", "The shares of the highest filled and the lowest empty state are means over any states that are degenerate with them. Those within 0.3 eV can differ, since a flatter band nearby can outweigh that state.", "The rest of the states lies in shells that aren't named, such as most elements' outer s, or in no orbital, as between the atoms. Most metals' empty p shells aren't projected on, so their neighbours' counts and shares take in part of that weight.", "The empty d shell of Sr is projected on for the shares, and not for the counts.", "The d shell of Sr is wide enough to take in part of the neighbours' states, so its weight in the filled states can be too high.", "The remaining notes are on the crystal's structure and ground state.", "In our tests on oxides, the gap in r²SCAN with a U missed measured ones by 0.5 eV on average, and was about as often too wide as too narrow.", "r²SCAN+U can choose the wrong magnetic order, or give one to a crystal that really has none."], "caution": "The crystal's structure or ground state is in some doubt; see the notes after the results.", "values": {"filled_shells": {"Co 3d": {"electrons_per_atom": 6.8, "centre_eV": -4.29, "lower_mark_eV": -6.3, "upper_mark_eV": -1.3}, "As 4s": {"electrons_per_atom": 0.6, "centre_eV": -8.8, "lower_mark_eV": -9.2, "upper_mark_eV": -6.7}, "As 4p": {"electrons_per_atom": 1.1, "centre_eV": -5.04, "lower_mark_eV": -6.2, "upper_mark_eV": -2.6}, "O 2p": {"electrons_per_atom": 4.9, "centre_eV": -2.43, "lower_mark_eV": -5.7, "upper_mark_eV": -0.6}}, "shares_within_0.3_eV_of_the_valence_band_top_percent": {"O 2p": 82, "Co 3d": 16, "Sr 4d": 1, "the rest": 1}, "shares_within_0.3_eV_of_the_conduction_band_bottom_percent": {"Co 3d": 61, "O 2p": 36, "Sr 4d": 1, "As 4p": 1, "the rest": 2}, "shares_of_the_highest_filled_state_percent": {"O 2p": 84, "Co 3d": 15, "the rest": 1}, "shares_of_the_lowest_empty_state_percent": {"Co 3d": 60, "O 2p": 35, "Sr 4d": 1, "As 4p": 1, "the rest": 3}}, "structure": {"cell": {"a": 4.875, "c": 5.413}, "sites": [["Sr", "1a", 0, 0, 0], ["Co", "1d", "1/3", "2/3", 0.5], ["As", "1f", "2/3", "1/3", 0.5], ["O", "6l", 0.3896, 0.0032, 0.3073]], "relaxed_in": "r²SCAN+U (U = 2.3 eV on Co)", "starting_structure": "a calculated one from the Alexandria database"}, "ground_state": {"method": "r²SCAN+U", "program": "our DFT code", "energy_above_hull_meV_per_atom": 136, "magnetic_order": "antiferromagnetic"}, "notes_on_the_results": {"notes": ["The remaining notes are on the crystal's structure and ground state.", "The electrons with a U may settle in several states, and this is the lowest that a search found in this cell."]}, "run_times": {"this_property": ["Our DFT code, r²SCAN+U single point with density of states, 2 runs (18 atoms, 75 k-points, 840-point k-mesh for the density of states, spin-polarised): 75 to 82 s each on 16 vCPUs (AMD EPYC).", "Of these, the runs added for the analysis of the shells (methods run: r²SCAN+U) used 22 vCPU-minutes.", "Of these, the runs added for the analysis of the band edges (methods run: r²SCAN+U) used 20 vCPU-minutes.", "A calculation may also rest on runs that weren't added for it."]}}